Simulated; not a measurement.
{"series": "Permittivity and gap: a (100) superlattice of rutile TiO₂ and another oxide, with 3 and 3 planes of cations in turn, stress-free", "what_changes": "that oxide", "about": "These values are gathered from the members' own records, and the series may have further members that aren't given here. A pair of members is compared in the methods that have both. The methods disagree on it if two put it in opposite orders, each by more than any stated margin, and it's otherwise too close to tell if one is within that margin. Signs are counted likewise. A percentage is null where the mean size is within the margin. Agreement between methods doesn't show that they're right.", "quantities": [{"quantity": "1000 over the static permittivity normal to the layers", "methods_and_checks": ["DFT in VASP at 0 K, in small ordered cells, from structures that the learned potential PET-MAD proposed. Each functional has its own relaxations. A ferroelectric cell's permittivity is that of one frozen domain. So a dopant or strain that makes it more polar can lower it here, and yet raise it at room temperature, by bringing the Curie point nearer. No such permittivity has a check against measurements. Of the checks against measurements that bear on such cells, r²SCAN+rVV10 passed 1 and missed 2, as the members' records say. None was of a superlattice. Undoped rutile TiO₂ is much too soft here. Its permittivity in r²SCAN+rVV10 is about 270 along a and 440 along c, against a measured 90 and 167 at room temperature, and 115 and 251 at 4 K (Samara and Peercy). So it probably turns polar too readily with strain or dopants. In PBEsol even the stress-free crystal distorts, by its vibration at (½, ½, ¼), which the real one doesn't."], "members": [{"member": "GeO₂", "r²SCAN+rVV10": 37.2, "PBEsol": 33.0, "LDA": 37.5}, {"member": "HfO₂", "note": "By formal charges, its ions' shifts give a polarisation in µC/cm² of 19 in r²SCAN+rVV10, 21.6 in PBEsol and 18.4 in the LDA. Its own record lists a doubt.", "r²SCAN+rVV10": 27.3, "PBEsol": 26.3, "LDA": 26.4}, {"member": "SiO₂", "r²SCAN+rVV10": 43.6, "PBEsol": 41.9, "LDA": 45.2}, {"member": "SnO₂", "note": "By formal charges, its ions' shifts give a polarisation in µC/cm² of 14.5 in r²SCAN+rVV10, 17.8 in PBEsol and 14.2 in the LDA. Its own record lists a doubt.", "r²SCAN+rVV10": 47.7, "PBEsol": 45.6, "LDA": 46.8}, {"member": "ZrO₂", "note": "By formal charges, its ions' shifts give a polarisation in µC/cm² of 21.2 in r²SCAN+rVV10, 23.2 in PBEsol and 20.2 in the LDA. Its own record lists a doubt.", "r²SCAN+rVV10": 22.5, "PBEsol": 22.0, "LDA": 22.7}], "agreement": {"margin": 0.5, "all methods": {"on_each_member's_sign": {"agree": 5, "disagree": 0}, "on_each_pair's_order": {"agree": 10, "disagree": 0}}, "PBEsol against r²SCAN+rVV10": {"on_each_member's_sign": {"agree": 5, "disagree": 0}, "on_each_pair's_order": {"agree": 10, "disagree": 0}, "mean_difference": -1.9, "mean_absolute_difference_as_percent_of_the_mean_size": 5.3, "mean_absolute_difference_in_changes_between_members_as_percent_of_their_mean_size": 12.7}, "LDA against r²SCAN+rVV10": {"on_each_member's_sign": {"agree": 5, "disagree": 0}, "on_each_pair's_order": {"agree": 10, "disagree": 0}, "mean_difference": 0.06, "mean_absolute_difference_as_percent_of_the_mean_size": 2.2, "mean_absolute_difference_in_changes_between_members_as_percent_of_their_mean_size": 9.3}}}, {"quantity": "1000 over the mean static permittivity", "methods_and_checks": ["DFT in VASP at 0 K, in small ordered cells, from structures that the learned potential PET-MAD proposed. Each functional has its own relaxations. A ferroelectric cell's permittivity is that of one frozen domain. So a dopant or strain that makes it more polar can lower it here, and yet raise it at room temperature, by bringing the Curie point nearer. No such permittivity has a check against measurements. Of the checks against measurements that bear on such cells, r²SCAN+rVV10 passed 1 and missed 2, as the members' records say. None was of a superlattice. Undoped rutile TiO₂ is much too soft here. Its permittivity in r²SCAN+rVV10 is about 270 along a and 440 along c, against a measured 90 and 167 at room temperature, and 115 and 251 at 4 K (Samara and Peercy). So it probably turns polar too readily with strain or dopants. In PBEsol even the stress-free crystal distorts, by its vibration at (½, ½, ¼), which the real one doesn't."], "members": [{"member": "GeO₂", "r²SCAN+rVV10": 16.6, "PBEsol": 10.6, "LDA": 16.8}, {"member": "HfO₂", "note": "By formal charges, its ions' shifts give a polarisation in µC/cm² of 19 in r²SCAN+rVV10, 21.6 in PBEsol and 18.4 in the LDA. Its own record lists a doubt.", "r²SCAN+rVV10": 25.4, "PBEsol": 26.2, "LDA": 24.6}, {"member": "SiO₂", "r²SCAN+rVV10": 23.3, "PBEsol": 18.4, "LDA": 22.9}, {"member": "SnO₂", "note": "By formal charges, its ions' shifts give a polarisation in µC/cm² of 14.5 in r²SCAN+rVV10, 17.8 in PBEsol and 14.2 in the LDA. Its own record lists a doubt.", "r²SCAN+rVV10": 28.5, "PBEsol": 32.7, "LDA": 27.6}, {"member": "ZrO₂", "note": "By formal charges, its ions' shifts give a polarisation in µC/cm² of 21.2 in r²SCAN+rVV10, 23.2 in PBEsol and 20.2 in the LDA. Its own record lists a doubt.", "r²SCAN+rVV10": 23.2, "PBEsol": 23.3, "LDA": 23.0}], "agreement": {"margin": 0.4, "all methods": {"on_each_member's_sign": {"agree": 5, "disagree": 0}, "on_each_pair's_order": {"agree": 9, "disagree": 0, "too_close_to_tell": 1}}, "PBEsol against r²SCAN+rVV10": {"on_each_member's_sign": {"agree": 5, "disagree": 0}, "on_each_pair's_order": {"agree": 9, "disagree": 0, "too_close_to_tell": 1}, "mean_difference": -1.16, "mean_absolute_difference_as_percent_of_the_mean_size": 13.7, "mean_absolute_difference_in_changes_between_members_as_percent_of_their_mean_size": 100.4}, "LDA against r²SCAN+rVV10": {"on_each_member's_sign": {"agree": 5, "disagree": 0}, "on_each_pair's_order": {"agree": 9, "disagree": 0, "too_close_to_tell": 1}, "mean_difference": -0.42, "mean_absolute_difference_as_percent_of_the_mean_size": 2.1, "mean_absolute_difference_in_changes_between_members_as_percent_of_their_mean_size": 10.8}}}, {"quantity": "the permittivity between fields of ±1 MV/cm normal to the layers", "methods_and_checks": ["DFT in VASP at 0 K, in small ordered cells, from structures that the learned potential PET-MAD proposed. Each functional has its own relaxations. Of the checks against measurements that bear on such cells, r²SCAN+rVV10 passed none and missed 1, as the members' records say. None was of a superlattice."], "members": [{"member": "GeO₂", "r²SCAN+rVV10": 26.3, "PBEsol": 30.2, "LDA": 26.7}, {"member": "HfO₂", "note": "Its own record lists a doubt.", "r²SCAN+rVV10": 36.5, "PBEsol": 37.8, "LDA": 37.8}, {"member": "SiO₂", "r²SCAN+rVV10": 22.9, "PBEsol": 23.9, "LDA": 22.1}, {"member": "SnO₂", "note": "Its own record lists a doubt.", "r²SCAN+rVV10": 20.9, "PBEsol": 21.8, "LDA": 21.3}, {"member": "ZrO₂", "note": "Its own record lists a doubt.", "r²SCAN+rVV10": 44.1, "PBEsol": 45.4, "LDA": 44.1}], "agreement": {"margin": 1.3, "all methods": {"on_each_member's_sign": {"agree": 5, "disagree": 0}, "on_each_pair's_order": {"agree": 9, "disagree": 0, "too_close_to_tell": 1}}, "PBEsol against r²SCAN+rVV10": {"on_each_member's_sign": {"agree": 5, "disagree": 0}, "on_each_pair's_order": {"agree": 10, "disagree": 0}, "mean_difference": 1.68, "mean_absolute_difference_as_percent_of_the_mean_size": 5.6, "mean_absolute_difference_in_changes_between_members_as_percent_of_their_mean_size": 10.5}, "LDA against r²SCAN+rVV10": {"on_each_member's_sign": {"agree": 5, "disagree": 0}, "on_each_pair's_order": {"agree": 9, "disagree": 0, "too_close_to_tell": 1}, "mean_difference": 0.26, "mean_absolute_difference_as_percent_of_the_mean_size": 1.9, "mean_absolute_difference_in_changes_between_members_as_percent_of_their_mean_size": 7.7}}}, {"quantity": "the gap, in eV", "methods_and_checks": ["DFT in VASP at 0 K, in small ordered cells, from structures that the learned potential PET-MAD proposed. Each functional has its own relaxations, but for the hybrids and any G₀W₀, which are on the r²SCAN+rVV10 structures. Of the checks against measurements that bear on such cells, HSE06 passed 1 and missed none, as the members' records say. None was of a superlattice."], "members": [{"member": "GeO₂", "r²SCAN+rVV10": 2.05, "PBEsol": 1.59, "LDA": 1.61, "HSE06": 3.31, "dielectric-dependent hybrid": 3.23}, {"member": "HfO₂", "note": "Its own record lists a doubt.", "r²SCAN+rVV10": 2.63, "PBEsol": 2.3, "LDA": 2.25, "HSE06": 3.81, "dielectric-dependent hybrid": 3.81}, {"member": "SiO₂", "r²SCAN+rVV10": 1.86, "PBEsol": 1.46, "LDA": 1.44, "HSE06": 3.1, "dielectric-dependent hybrid": 3.14}, {"member": "SnO₂", "note": "Its own record lists a doubt.", "r²SCAN+rVV10": 2.51, "PBEsol": 1.96, "LDA": 2.07, "HSE06": 3.68, "dielectric-dependent hybrid": 3.7}, {"member": "ZrO₂", "note": "Its own record lists a doubt.", "r²SCAN+rVV10": 2.66, "PBEsol": 2.32, "LDA": 2.28, "HSE06": 3.84, "dielectric-dependent hybrid": 3.8}], "agreement": {"margin": 0.02, "all methods": {"on_each_member's_sign": {"agree": 5, "disagree": 0}, "on_each_pair's_order": {"agree": 9, "disagree": 0, "too_close_to_tell": 1}}, "PBEsol against r²SCAN+rVV10": {"on_each_member's_sign": {"agree": 5, "disagree": 0}, "on_each_pair's_order": {"agree": 9, "disagree": 0, "too_close_to_tell": 1}, "mean_difference": -0.416, "mean_absolute_difference_as_percent_of_the_mean_size": 17.8, "mean_absolute_difference_in_changes_between_members_as_percent_of_their_mean_size": 25.7}, "LDA against r²SCAN+rVV10": {"on_each_member's_sign": {"agree": 5, "disagree": 0}, "on_each_pair's_order": {"agree": 10, "disagree": 0}, "mean_difference": -0.412, "mean_absolute_difference_as_percent_of_the_mean_size": 17.6, "mean_absolute_difference_in_changes_between_members_as_percent_of_their_mean_size": 8.3}, "HSE06 against r²SCAN+rVV10": {"on_each_member's_sign": {"agree": 5, "disagree": 0}, "on_each_pair's_order": {"agree": 10, "disagree": 0}, "mean_difference": 1.21, "mean_absolute_difference_as_percent_of_the_mean_size": 51.5, "mean_absolute_difference_in_changes_between_members_as_percent_of_their_mean_size": 11.0}, "dielectric-dependent hybrid against r²SCAN+rVV10": {"on_each_member's_sign": {"agree": 5, "disagree": 0}, "on_each_pair's_order": {"agree": 9, "disagree": 0, "too_close_to_tell": 1}, "mean_difference": 1.19, "mean_absolute_difference_as_percent_of_the_mean_size": 51.0, "mean_absolute_difference_in_changes_between_members_as_percent_of_their_mean_size": 13.3}}}]}